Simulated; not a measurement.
{"formula": "K3NpSb2Te6", "space_group": "C2/m", "property": "Mössbauer parameters", "of": {"nucleus": "121Sb"}, "method": {"name": "r²SCAN+rVV10", "program": "dft", "known_error": "In our tests its isomer shifts missed 16 measured ones by 0.5 mm/s on average, and its quadrupole couplings missed 83 measured ones of various elements, three of them Sb's, by 10% in the median."}, "notes": ["The parameters are for atoms at rest. Velocities are for the γ ray of 37.13 keV. The coupling is eQVzz, for the ground level's tabulated quadrupole moment Q of −543 mb (Stone, IAEA, INDC(NDS)-0833, 2021).", "The hyperfine field rests on the calculated magnetic order, leaves out its orbital and dipolar parts, and isn't given as a value. At Sb in Pd₂MnSb it was 15% too large (Phys. Rev. C 13, OSTI 7362589).", "The isomer shift is against InSb, from the density at the nucleus by a straight line that is fitted to the measured shifts of 16 sites. In our tests that line put InSb itself at +0.47 mm/s, and not at zero. How well it ranks similar crystals hasn't been tested.", "Spin–orbit coupling is left out, which can move the gradients at and beside Np, Sb and Te. In our tests it moved some heavy elements' by next to nothing, and Bi's in Bi₂Se₃ by over half.", "The gradients are those of the magnetic state, whose order, uneven filling of the orbitals or slight distortion can give a site a gradient or an asymmetry that the structure's symmetry forbids.", "The remaining notes are on the crystal's structure and ground state.", "A partly filled 5f shell has several states in r²SCAN, and a calculation can end in one that is up to 0.1 eV per atom above the lowest, with another gap and another ranking of the magnetic orders.", "The ground state's moments on neptunium are the spins alone, without the orbital moments that spin–orbit coupling brings. The real moments on neptunium, and their order, may be quite different, or they may vanish.", "With moments on an open 5f shell, the gap in r²SCAN+rVV10 was typically one to two thirds of HSE06's in our tests, both without spin–orbit coupling, which may narrow them.", "With spin–orbit coupling a gap in r²SCAN+rVV10 is usually too narrow, so it needn't be nearer the real one than the gap without.", "r²SCAN+rVV10 can choose the wrong magnetic order, or give one to a crystal that really has none."], "caution": "The crystal's structure or ground state is in some doubt; see the notes after the results.", "values": {"sites": {"Sb": {"isomer_shift_mm_per_s": -7.26, "quadrupole_coupling_mm_per_s": 0.95, "Vzz_1e21_V_per_m2": -2.18, "asymmetry": 0.04, "Vzz_axis": "at 56° to its shortest bond (to Te)", "contact_hyperfine_field_T": null}}}, "structure": {"cell": {"a": 7.801, "b": 13.513, "c": 8.543, "beta": 107.74}, "sites": [["K", "2a", 0, 0, 0], ["K", "4g", 0, 0.335, 0], ["Np", "2d", 0, 0.5, 0.5], ["Sb", "4h", 0, 0.167, 0.5], ["Te", "4i", 0.23, 0, 0.7115], ["Te", "8j", 0.241, 0.3296, 0.7119]], "relaxed_in": "r²SCAN+rVV10", "starting_structure": "a calculated one from the Alexandria database"}, "ground_state": {"method": "r²SCAN+rVV10", "program": "dft", "energy_above_hull_meV_per_atom": 6, "magnetic_order": "antiferromagnetic"}, "notes_on_the_results": {"notes": ["At Sb the calculation gives a contact hyperfine field of size 1.9 T.", "By Löwdin's projections, Sb's valence shell holds 1.96 s and 2.58 p electrons, of which the p orbital along the axis of Vzz holds 0.88 electrons, and the two across it 0.85 each on average. These counts move charge from anions to cations, so they compare only between sites with like neighbours, and to about 0.03 electron. In our tests an imbalance of under 0.2 electron followed the gradient poorly. In a few test crystals an s electron was worth about −19 mm/s of shift, and a p electron +1.", "The remaining notes are on the crystal's structure and ground state.", "The spins lie 7.8 Å or more apart and hardly couple, so they would be paramagnetic at all but the lowest temperatures.", "The ground state's band edges weren't searched for again with spin–orbit coupling, so its gap with that may be too wide."]}, "run_times": {"this_property": ["r²SCAN+rVV10 single point with electric field gradients (24 atoms, 48 k-points, spin-polarised): 4.5 min on 16 vCPUs (Intel Xeon).", "r²SCAN+rVV10 single point (24 atoms, 48 k-points, spin-polarised): 5.3 min on 16 vCPUs (Intel Xeon).", "Together these used 2.6 vCPU-hours."]}}